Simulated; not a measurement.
{"material": "amorphous SiO₂/largely crystalline HfO₂ with an oxide layer of 75% Ti and 25% V", "family": "dipole layers between amorphous silica and largely crystalline hafnia", "design": {"dopant": "V", "codopant": "Ti", "share": 75}, "added_cations_1e14_per_cm2": {"Ti": 5.44, "V": 1.81}, "method": "Learned potentials made this structure. NEP89 quenched the two films, and PET-MAD relaxed them, and then, with every mass set to 25 u, melted the middle of the stack at 5000 K, held it at 3200 K for 4.5 ps, cooled it to 1400 K in 9 ps and then to 100 K, and relaxed it. r²SCAN at 500 eV (PAW, Γ point, dipole correction) then relaxed it for up to 12 steps, towards 0.12 eV/Å. Atoms tagged 0 stayed where the potentials put them, and those tagged 2 moved as one body. The undoped stacks' and crystalline oxides' values were calculated beforehand in the DFT code, with the same PAW files. A threshold shift is the vacuum step of a blank, which is the same stack with a layer of HfO₂, less this stack's.", "check_against_measurements": "This method missed its check: for six elements, differences between mean shifts were 0.32 V off, where 0.25 was allowed and predicting no change gives 0.44. That supports a large change's direction, and not its size. The other quantities are unchecked. Measured with Ti alone, in other stacks: about +0.25 V for 1 nm of its oxide (Maeng et al., Applied Physics Letters 96, 082905, 2010). No measured shift was compared for V.", "limits": "There is no silicon channel, gate metal or fixed charge, and the layer was put at the interface by hand. The potentials have no explicit long-range electrostatics. PET-MAD's energies favour large dipoles more than r²SCAN's do, so it probably exaggerates differences between layers. The slab's free faces can set its gap. The melt's height is fixed by an assumed volume for each oxide, which the added thickness mostly repeats.", "note": "This is one small glass. Its step scatters from glass to glass by 0.6 to 1.2 V, depending on the layer, so only the mean of many is a prediction. A state's shares are as the DFT code divides it among the atoms, and another division would give other shares.", "zero_of_the_shifts": "The blank only adds HfO₂ to HfO₂, which should shift nothing, yet its vacuum step lies 0.26 ± 0.05 V from that of the stack with no layer, for an unknown cause. So the zero of these shifts is unsure by about that much, and those from the blank were mostly more negative than the measured ones. This layer's mean shift is negative from the blank and positive from the stack with no layer, so the calculation doesn't show which way it moves a threshold.", "threshold_shift_of_all_cells_V": {"mean": -0.18, "standard_error": 0.066, "cells": 126, "mean_from_the_stack_with_no_layer": 0.095}, "r2SCAN": {"vacuum_step_hafnia_less_silica_eV": -1.995, "slab_gap_eV": 2.658, "highest_filled_state_shares": {"Si": 0.0, "O": 0.93, "Hf": 0.02, "Ti": 0.04, "V": 0.0}, "lowest_empty_state_shares": {"Si": 0.0, "O": 0.27, "Hf": 0.02, "Ti": 0.07, "V": 0.64}, "threshold_shift_V": 0.163, "largest_force_left_eV_per_angstrom": 0.077, "dopants": {"Ti": {"effective_coordination_number": 4.67, "oxygen_bond_angstrom": 1.914, "share_of_its_oxygens_on_Si": 0.15, "share_of_its_oxygens_on_Hf": 0.81}, "V": {"effective_coordination_number": 3.65, "oxygen_bond_angstrom": 1.714, "share_of_its_oxygens_on_Si": 0.12, "share_of_its_oxygens_on_Hf": 0.5}}, "Si_O_Si_bridges": 43, "oxygens_on_one_Si": 11, "O_O_bonds": 0}, "structure_from_the_learned_potentials": {"cell_angstrom": [10.5, 10.5, 29.0], "elements": "Si O O O O Si O Si O O O O O O O O Si O O O O Si Si O Si Si Si Si O O O O O O O O O Si O O O Si Si O O O Si O Si Si Si Si O O Si O O O O O O O Si Si O O Si Si O Si O O Hf O O O Hf O O Hf O Hf Hf Hf O O O Hf Hf Hf O O O O O O O O O O O Hf O Hf Hf O O O Hf Hf O Hf O Hf O O O O O Hf Hf O O O O O Hf O O O O Hf Hf O Hf O O O O O O O Hf Hf Ti O Ti O Ti V O O O O O O O O O O O O Ti Ti V O Ti O O", "tags": "1111100110011010000000000111011101111111110010011001101101101011000000012121111111212112121212121221222211211111112122222122211122122111222212221111111111111111111111111", "positions_angstrom": [[0.897, 8.896, 10.878], [6.078, 3.473, 10.684], [10.195, 9.494, 17.437], [0.143, 7.421, 10.585], [4.055, 0.114, 10.236], [8.188, 0.898, 6.712], [1.486, 5.811, 5.063], [4.108, 0.346, 11.843], [3.211, 5.106, 14.376], [5.612, 6.841, 7.059], [10.018, 4.666, 8.322], [8.7, 3.458, 10.334], [0.762, 6.392, 20.166], [2.063, 1.444, 7.683], [8.586, 9.086, 10.382], [3.98, 1.221, 5.734], [5.26, 0.381, 6.305], [0.76, 6.857, 7.378], [5.217, 0.581, 7.906], [10.128, 4.132, 5.816], [8.543, 2.496, 7.038], [6.962, 6.324, 7.858], [1.515, 7.2, 5.972], [6.756, 0.891, 5.9], [4.861, 9.972, 9.014], [2.641, 4.425, 13.038], [9.62, 2.134, 10.637], [5.245, 3.189, 12.044], [9.312, 0.175, 5.738], [2.591, 0.821, 12.198], [7.616, 5.338, 11.808], [0.411, 5.752, 16.194], [3.102, 7.544, 6.186], [10.43, 9.613, 12.004], [5.071, 1.598, 12.211], [4.686, 9.542, 12.608], [6.227, 9.39, 9.618], [1.378, 1.651, 12.889], [1.312, 10.084, 9.838], [10.41, 1.71, 9.248], [6.896, 5.438, 9.255], [6.934, 5.21, 13.293], [1.259, 4.335, 5.776], [4.125, 8.691, 8.321], [1.732, 5.663, 9.602], [7.865, 5.227, 6.992], [2.407, 1.551, 6.053], [2.284, 7.996, 11.254], [2.199, 6.107, 19.006], [0.943, 5.465, 8.199], [9.067, 4.085, 7.071], [7.705, 9.154, 9.036], [7.948, 10.299, 16.308], [0.387, 9.993, 7.602], [8.825, 9.972, 11.736], [3.025, 3.167, 16.987], [1.448, 0.438, 5.357], [8.617, 0.995, 11.191], [1.725, 5.523, 12.201], [7.754, 7.709, 8.291], [0.273, 2.173, 11.799], [8.077, 10.421, 8.057], [7.369, 4.444, 10.474], [1.497, 6.538, 10.951], [0.643, 8.482, 5.419], [5.111, 9.277, 5.98], [0.287, 9.986, 5.979], [4.492, 8.036, 6.864], [2.027, 2.975, 5.319], [0.948, 0.635, 8.603], [1.867, 4.512, 7.279], [4.025, 7.274, 15.674], [8.425, 9.803, 22.399], [4.255, 8.625, 18.085], [4.544, 9.796, 23.885], [8.757, 2.789, 20.284], [2.377, 9.722, 18.382], [6.172, 10.124, 20.067], [3.652, 0.944, 18.175], [4.896, 4.76, 19.81], [3.268, 6.23, 20.309], [5.207, 8.463, 19.878], [0.59, 1.041, 23.496], [4.727, 1.915, 16.536], [7.31, 1.054, 22.115], [5.977, 2.857, 20.209], [8.589, 6.048, 20.317], [5.842, 1.049, 23.509], [7.465, 2.877, 18.731], [3.182, 6.287, 22.404], [8.861, 1.17, 18.215], [1.736, 9.789, 23.923], [0.723, 2.778, 20.007], [4.545, 6.29, 23.886], [1.425, 4.65, 18.675], [1.737, 6.286, 23.923], [9.371, 7.638, 18.584], [6.99, 6.302, 23.937], [1.74, 2.788, 23.922], [1.672, 7.505, 18.174], [4.595, 4.546, 21.921], [0.593, 8.04, 23.5], [4.591, 1.044, 21.924], [0.592, 4.539, 23.499], [4.622, 7.957, 13.821], [0.239, 8.381, 15.216], [4.548, 2.798, 23.878], [3.64, 5.507, 18.161], [4.091, 5.153, 16.187], [9.178, 4.706, 16.037], [3.438, 2.92, 20.018], [10.227, 1.006, 19.779], [8.992, 4.542, 18.188], [10.183, 4.574, 19.87], [9.838, 1.053, 21.912], [6.904, 8.35, 18.152], [9.842, 8.048, 21.916], [4.595, 8.039, 21.927], [9.795, 9.803, 23.87], [5.841, 4.549, 23.511], [8.428, 6.302, 22.404], [3.803, 3.946, 11.996], [7.313, 8.051, 22.119], [6.99, 2.8, 23.931], [6.987, 9.8, 23.928], [3.537, 9.798, 20.231], [4.93, 1.146, 19.799], [0.94, 9.585, 19.938], [2.064, 1.039, 22.108], [9.796, 6.297, 23.878], [7.79, 2.999, 16.575], [8.426, 2.803, 22.4], [3.181, 9.79, 22.406], [10.17, 2.699, 15.999], [7.578, 6.357, 18.518], [5.945, 6.277, 16.869], [9.839, 4.551, 21.915], [2.068, 8.038, 22.114], [7.312, 4.556, 22.12], [2.064, 4.538, 22.109], [5.931, 6.549, 19.913], [9.798, 2.799, 23.872], [5.843, 8.046, 23.513], [3.18, 2.791, 22.401], [2.197, 2.694, 18.601], [5.57, 0.857, 15.07], [5.445, 7.956, 16.722], [5.85, 6.44, 13.44], [10.376, 7.378, 16.762], [8.818, 1.699, 16.136], [8.933, 9.739, 20.063], [2.294, 9.875, 16.303], [6.014, 8.752, 15.083], [7.877, 9.767, 13.037], [6.092, 3.804, 13.278], [8.312, 1.44, 14.545], [2.58, 8.744, 13.934], [6.037, 1.589, 18.012], [1.868, 3.07, 13.517], [1.254, 1.054, 18.397], [8.632, 6.633, 16.589], [0.937, 0.625, 14.111], [10.403, 8.079, 20.051], [7.074, 10.415, 14.648], [1.47, 9.556, 14.852], [5.317, 3.676, 15.999], [8.57, 9.595, 18.071], [8.096, 5.053, 14.419], [6.46, 4.583, 18.533]]}, "structure_after_r2SCAN": {"cell_angstrom": [10.5, 10.5, 29.0], "elements": "Si O O O O Si O Si O O O O O O O O Si O O O O Si Si O Si Si Si Si O O O O O O O O O Si O O O Si Si O O O Si O Si Si Si Si O O Si O O O O O O O Si Si O O Si Si O Si O O Hf O O O Hf O O Hf O Hf Hf Hf O O O Hf Hf Hf O O O O O O O O O O O Hf O Hf Hf O O O Hf Hf O Hf O Hf O O O O O Hf Hf O O O O O Hf O O O O Hf Hf O Hf O O O O O O O Hf Hf Ti O Ti O Ti V O O O O O O O O O O O O Ti Ti V O Ti O O", "tags": "1111100110011010000000000111011101111111110010011001101101101011000000012121111111212112121212121221222211211111112122222122211122122111222212221111111111111111111111111", "positions_angstrom": [[0.86, 8.97, 10.883], [6.03, 3.585, 10.62], [10.004, 10.032, 17.15], [0.096, 7.53, 10.509], [4.019, 0.238, 10.142], [8.188, 0.898, 6.712], [1.486, 5.811, 5.063], [4.031, 0.602, 11.717], [3.154, 5.507, 14.18], [5.612, 6.841, 7.059], [10.018, 4.666, 8.322], [8.643, 3.539, 10.238], [0.611, 6.964, 19.95], [2.063, 1.444, 7.683], [8.567, 9.167, 10.387], [3.98, 1.221, 5.734], [5.26, 0.381, 6.305], [0.76, 6.857, 7.378], [5.217, 0.581, 7.906], [10.128, 4.132, 5.816], [8.543, 2.496, 7.038], [6.962, 6.324, 7.858], [1.515, 7.2, 5.972], [6.756, 0.891, 5.9], [4.861, 9.972, 9.014], [2.582, 4.678, 12.933], [9.614, 2.261, 10.541], [5.151, 3.444, 11.957], [9.312, 0.175, 5.738], [2.512, 1.068, 12.052], [7.578, 5.494, 11.684], [0.304, 6.228, 16.025], [3.102, 7.544, 6.186], [10.406, 9.694, 12.008], [4.952, 1.86, 12.14], [4.66, 9.829, 12.474], [6.213, 9.385, 9.634], [1.346, 1.947, 12.752], [1.315, 10.132, 9.85], [10.408, 1.744, 9.194], [6.815, 5.475, 9.217], [6.833, 5.503, 13.14], [1.259, 4.335, 5.776], [4.125, 8.691, 8.321], [1.716, 5.718, 9.594], [7.865, 5.227, 6.992], [2.407, 1.551, 6.053], [2.235, 8.048, 11.264], [2.051, 6.681, 18.794], [0.943, 5.465, 8.199], [9.067, 4.085, 7.071], [7.694, 9.16, 9.033], [7.756, 10.832, 16.081], [0.387, 9.993, 7.602], [8.814, 10.093, 11.704], [2.89, 3.749, 16.786], [1.448, 0.438, 5.357], [8.669, 1.109, 11.143], [1.499, 5.622, 12.154], [7.754, 7.709, 8.291], [0.264, 2.494, 11.676], [8.077, 10.421, 8.057], [7.334, 4.521, 10.416], [1.414, 6.627, 10.897], [0.643, 8.482, 5.419], [5.111, 9.277, 5.98], [0.287, 9.986, 5.979], [4.492, 8.036, 6.864], [2.027, 2.975, 5.319], [0.948, 0.635, 8.603], [1.867, 4.512, 7.279], [3.866, 7.706, 15.489], [8.266, 10.395, 22.158], [4.091, 9.173, 17.869], [4.385, 10.388, 23.644], [8.604, 3.36, 20.046], [2.218, 10.284, 18.157], [6.013, 10.683, 19.839], [3.48, 1.501, 17.954], [4.758, 5.335, 19.584], [3.122, 6.847, 20.082], [5.047, 9.024, 19.65], [0.431, 1.633, 23.255], [4.557, 2.403, 16.312], [7.151, 1.646, 21.875], [5.822, 3.412, 19.974], [8.444, 6.626, 20.075], [5.683, 1.641, 23.268], [7.306, 3.419, 18.49], [3.023, 6.879, 22.164], [8.697, 1.718, 17.977], [1.576, 10.381, 23.682], [0.569, 3.342, 19.776], [4.385, 6.882, 23.646], [1.282, 5.221, 18.477], [1.578, 6.878, 23.682], [9.218, 8.193, 18.348], [6.831, 6.894, 23.696], [1.58, 3.38, 23.682], [1.517, 8.057, 17.948], [4.435, 5.138, 21.68], [0.434, 8.632, 23.259], [4.432, 1.636, 21.683], [0.432, 5.131, 23.258], [4.511, 8.244, 13.626], [0.133, 8.783, 14.991], [4.388, 3.39, 23.637], [3.502, 6.069, 17.97], [3.967, 5.605, 16.023], [9.096, 5.174, 15.846], [3.278, 3.48, 19.8], [10.058, 1.578, 19.536], [8.848, 5.053, 17.964], [10.03, 5.142, 19.642], [9.678, 1.645, 21.671], [6.752, 8.894, 17.915], [9.683, 8.64, 21.675], [4.436, 8.631, 21.686], [9.636, 10.395, 23.629], [5.682, 5.141, 23.27], [8.269, 6.894, 22.164], [3.732, 4.241, 11.859], [7.154, 8.643, 21.878], [6.831, 3.392, 23.69], [6.828, 10.392, 23.687], [3.378, 10.378, 20.0], [4.772, 1.705, 19.569], [0.776, 10.148, 19.699], [1.905, 1.631, 21.867], [9.637, 6.889, 23.637], [7.636, 3.503, 16.335], [8.267, 3.395, 22.159], [3.021, 10.382, 22.165], [9.994, 3.146, 15.702], [7.422, 6.907, 18.269], [5.809, 6.794, 16.678], [9.68, 5.143, 21.674], [1.909, 8.63, 21.874], [7.153, 5.148, 21.88], [1.905, 5.13, 21.869], [5.781, 7.116, 19.683], [9.639, 3.391, 23.631], [5.684, 8.638, 23.273], [3.021, 3.383, 22.16], [2.038, 3.257, 18.391], [5.367, 1.265, 14.908], [5.266, 8.46, 16.515], [5.774, 6.751, 13.249], [10.24, 7.859, 16.561], [8.612, 2.185, 15.855], [8.782, 10.31, 19.82], [2.169, 10.348, 16.1], [5.862, 9.152, 14.871], [7.831, 10.002, 12.986], [5.984, 4.1, 13.176], [8.059, 1.916, 14.276], [2.503, 9.145, 13.752], [5.875, 2.122, 17.783], [1.924, 3.287, 13.467], [1.085, 1.617, 18.16], [8.512, 7.115, 16.364], [0.782, 0.968, 13.942], [10.24, 8.645, 19.814], [6.882, 10.837, 14.432], [1.37, 9.935, 14.655], [5.202, 4.147, 15.808], [8.405, 10.146, 17.828], [8.001, 5.448, 14.253], [6.319, 5.137, 18.322]]}, "run_times": ["melt and quench of 2 cells with the learned potential PET-MAD, 64 runs (169 atoms): 1,965 to 6,290 s each on 4 vCPUs (AMD EPYC, Intel Xeon).", "r²SCAN relaxation, 128 runs (169 atoms): 113 to 1,026 s each on 16 vCPUs (AMD EPYC, Intel Xeon).", "HSE06 single point, 4 runs (169 atoms): 698 to 1,092 s each on 16 vCPUs (AMD EPYC, Intel Xeon)."]}